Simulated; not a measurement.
{"formula": "Rb6AuI2Br3", "space_group": "C2/m", "property": "orbital make-up of the electronic states", "method": {"name": "r²SCAN+rVV10, with Löwdin's projections of the states", "program": "our DFT code", "known_error": "In our tests on 61 crystals, our DFT code and VASP agreed within 0.05 eV on a centre and 1 point on a share nine times in ten, but another choice of orbitals often changes a share by 10 to 60% of itself, and typically moves a centre by 0.1 eV, or by 0.3 for an early metal's d and 0.7 for a metal's p."}, "notes": ["Our DFT code projects the states on free atoms' orbitals, made orthogonal by Löwdin's method, and our own script averages over energy, so counts and shares are approximate.", "A shell's centre is the mean energy of the middle 80% of its filled states, over all its element's atoms, and its marks are the means around their 10% and 90% points. Its count includes its share of the bonds, so a formally empty shell has one too.", "Energies are from the valence-band top, and states are counted down to −12 eV, or −17 for Rb 4p, I 5p and Br 4p. A shell may have gaps between its marks, so its centre is a mean and needn't be a level. Weight in a distant band can pull a mark far out, and the centre too.", "The shares of the highest filled and the lowest empty state are means over any states that are degenerate with them. Those within 0.3 eV can differ, since a flatter band nearby can outweigh that state.", "These states are calculated without spin–orbit coupling, which would split Au 5d, Br 4p, I 5p and Rb 4p.", "The remaining notes are on the crystal's structure and ground state.", "In our tests on compounds of Rh, Ir, Pd, Pt or Au with oxygen or a halogen, the gap in r²SCAN+rVV10 was typically 30 to 50% narrower than HSE06's, which may itself be too wide."], "caution": "Some of these results are doubtful; see the notes after them.", "structure": {"cell": {"a": 21.619, "b": 4.945, "c": 9.93, "beta": 103.62}, "sites": [["Rb", "4i", 0.1625, 0, 0.5937], ["Rb", "4i", 0.1664, 0, 0.0706], ["Rb", "4i", 0.4954, 0, 0.2489], ["Au", "2a", 0, 0, 0], ["I", "4i", 0.3341, 0, 0.668], ["Br", "2c", 0, 0, 0.5], ["Br", "4i", 0.332, 0, 0.1653]], "relaxed_in": "r²SCAN+rVV10", "starting_structure": "a calculated one from the Alexandria database"}, "values": {"filled_shells": {"Rb 4p": {"electrons_per_atom": 6.0, "centre_eV": -9.79, "lower_mark_eV": -9.9, "upper_mark_eV": -9.7}, "Au 5d": {"electrons_per_atom": 10.0, "centre_eV": -0.93, "lower_mark_eV": -1.0, "upper_mark_eV": -0.8}, "I 5p": {"electrons_per_atom": 5.7, "centre_eV": -0.88, "lower_mark_eV": -1.3, "upper_mark_eV": -0.6}, "Br 4p": {"electrons_per_atom": 5.8, "centre_eV": -1.47, "lower_mark_eV": -1.7, "upper_mark_eV": -1.2}}, "shares_within_0.3_eV_of_the_valence_band_top_percent": {"I 5p": 11, "Br 4p": 3, "Au 5d": 1, "the rest": 84}, "shares_within_0.3_eV_of_the_conduction_band_bottom_percent": {"Br 4p": 2, "I 5p": 2, "the rest": 96}, "shares_of_the_highest_filled_state_percent": {"I 5p": 3, "Au 5d": 1, "Br 4p": 1, "the rest": 95}, "shares_of_the_lowest_empty_state_percent": {"Br 4p": 2, "I 5p": 1, "the rest": 97}}, "ground_state": {"method": "r²SCAN+rVV10", "program": "our DFT code", "energy_above_hull_meV_per_atom": 27, "magnetic_order": "none"}, "notes_on_the_results": {"notes": ["The highest energy at which Rb 4p holds most of the states is −9.55 eV, and the next band begins 7.70 eV above that.", "The rest of the states lies in shells that aren't named, such as most elements' outer s, or in no orbital, as between the atoms. At the valence-band top and conduction-band bottom it is so large that the named shells are a poor description. Most metals' empty p shells aren't projected on, so their neighbours' counts and shares take in part of that weight."]}, "run_times": {"this_property": ["Our DFT code, r²SCAN+rVV10 single point with density of states (12 atoms, 75 k-points, 864-point k-mesh for the density of states): 2.7 min on 16 vCPUs (Intel Xeon)."]}}